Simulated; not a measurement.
{"series": "Wet etching of SiH₂–SiH₂ in the ring SiH₂(SiH₂)₃, with 3 further water molecules", "what_changes": "the etchant", "about": "These values are gathered from the members' own records, and the series may have further members that aren't given here. A pair of members is compared in the methods that have both. The methods disagree on it if two put it in opposite orders, each by more than any stated margin, and it's otherwise too close to tell if one is within that margin. Signs are counted likewise. A percentage is null where the mean size is within the margin. Agreement between methods doesn't show that they're right.", "quantities": [{"quantity": "the free-energy barrier at 25 °C, in kJ/mol, as the largest rise from the separate reactants, their complex or an intermediate", "methods_and_checks": ["Each cluster is a free molecule, whose name gives the bond that breaks after a dash, or as atoms 1 and 2 of its SMILES, and one step's rate isn't a film's etch rate. The functionals' values are def2-TZVPD single points by PySCF 2.15.1, in SMD water unless another continuum is named, on B3LYP-D4's structures, which a learned potential proposed, and with B3LYP-D4's vibrations. Any CCSD(T) is Psi4 1.11's DLPNO, with MP2's correction to the basis limit and ωB97M-V's solvation. The separate reactants are the cluster alone, and the etchant with its waters, each at 1 mol/L but for water, which is pure. Every method's barrier is along the path whose top is the lowest found by ωB97M-V, though it may start from a minimum beside that path, and every method's highest free energy is on that same path, which needn't be the lowest by the other methods. These calculations missed their check against measurements. ωB97M-V's barriers are 13 kJ/mol (17%) off on average for molecules in water, and order 49 of 53 clearly different pairs rightly, but its differences are about as far off as the measured ones are large. Against films' etch rates it's 27 kJ/mol (30%) off for Si, Ge and their compounds, and 44 (54%) too low for metals' oxides. It orders only 24 of 35 clear pairs of films rightly, and wrongly makes nitride faster than silica in dilute HF, and Ge slower than Si in H₂O₂.", {"for": ["OH⁻"], "about": "Water's own path also runs in such a bath, so a barrier above water's doesn't mean that this etchant slows the step."}, {"for": ["H₂O₂, as an oxidant", "HO₂⁻, as an oxidant", "peracetic acid, as an oxidant"], "about": "In our oxidations by peroxides, ωB97M-V is on average 14 kJ/mol (about 12% of the barrier) above CCSD(T) at 100 highest saddles whose O–O is over 1.7 Å, by up to 49, but on average level with it at 292 shorter ones. So a barrier with a long O–O is probably too high, and its choice between two mechanisms with unlike O–O lengths is unreliable."}, {"for": ["H₂O₂, as an oxidant", "HO₂⁻, as an oxidant", "peracetic acid, as an oxidant"], "about": "The products' complex is the lowest oxidised form that was found, which may lie further steps beyond the last saddle."}], "members": [{"member": "water", "note": "Direct.", "ωB97M-V": 89.1, "PBE0-D3(BJ)": 93.7, "r²SCAN-D4": 89.1, "LC-ωPBE-D3(BJ)": 105.7, "CCSD(T)": 103.4, "ωB97M-V in C-PCM": 99.8}, {"member": "OH⁻", "note": "Direct.", "ωB97M-V": 52.8, "PBE0-D3(BJ)": 55.3, "r²SCAN-D4": 50.3, "LC-ωPBE-D3(BJ)": 58.4, "CCSD(T)": 57.4, "ωB97M-V in C-PCM": 49.9}, {"member": "HF", "note": "Associative.", "ωB97M-V": 73.5, "PBE0-D3(BJ)": 73.3, "r²SCAN-D4": 68.1, "LC-ωPBE-D3(BJ)": 81.6, "CCSD(T)": 86.9, "ωB97M-V in C-PCM": 86.5}, {"member": "F⁻", "note": "Associative.", "ωB97M-V": 49.8, "PBE0-D3(BJ)": 54.5, "r²SCAN-D4": 48.0, "LC-ωPBE-D3(BJ)": 62.7, "CCSD(T)": 60.3, "ωB97M-V in C-PCM": 46.6}, {"member": "HF₂⁻", "note": "Associative.", "PBE0-D3(BJ)": 67.6, "r²SCAN-D4": 64.6, "LC-ωPBE-D3(BJ)": 81.6, "CCSD(T)": 76.3, "ωB97M-V in C-PCM": 60.1}, {"member": "H₂O₂, as an oxidant", "note": "Oxidation in one step.", "ωB97M-V": 116.2, "PBE0-D3(BJ)": 99.4, "r²SCAN-D4": 66.6, "LC-ωPBE-D3(BJ)": 137.2, "CCSD(T)": 114.7, "ωB97M-V in C-PCM": 125.0}, {"member": "HO₂⁻, as an oxidant", "note": "Oxidation in several steps.", "ωB97M-V": 40.1, "PBE0-D3(BJ)": 41.5, "r²SCAN-D4": 35.1, "LC-ωPBE-D3(BJ)": 72.4, "CCSD(T)": 42.6, "ωB97M-V in C-PCM": 42.8}, {"member": "peracetic acid, as an oxidant", "note": "Oxidation in several steps.", "ωB97M-V": 93.6, "PBE0-D3(BJ)": 80.6, "LC-ωPBE-D3(BJ)": 110.7, "ωB97M-V in C-PCM": 105.1}]}, {"quantity": "the path's highest free energy above the separate reactants at 25 °C, in kJ/mol", "methods_and_checks": ["Each cluster is a free molecule, whose name gives the bond that breaks after a dash, or as atoms 1 and 2 of its SMILES, and one step's rate isn't a film's etch rate. The functionals' values are def2-TZVPD single points by PySCF 2.15.1, in SMD water unless another continuum is named, on B3LYP-D4's structures, which a learned potential proposed, and with B3LYP-D4's vibrations. Any CCSD(T) is Psi4 1.11's DLPNO, with MP2's correction to the basis limit and ωB97M-V's solvation. The separate reactants are the cluster alone, and the etchant with its waters, each at 1 mol/L but for water, which is pure. Every method's barrier is along the path whose top is the lowest found by ωB97M-V, though it may start from a minimum beside that path, and every method's highest free energy is on that same path, which needn't be the lowest by the other methods. These calculations missed their check against measurements. ωB97M-V's barriers are 13 kJ/mol (17%) off on average for molecules in water, and order 49 of 53 clearly different pairs rightly, but its differences are about as far off as the measured ones are large. Against films' etch rates it's 27 kJ/mol (30%) off for Si, Ge and their compounds, and 44 (54%) too low for metals' oxides. It orders only 24 of 35 clear pairs of films rightly, and wrongly makes nitride faster than silica in dilute HF, and Ge slower than Si in H₂O₂.", {"for": ["OH⁻"], "about": "Water's own path also runs in such a bath, so a barrier above water's doesn't mean that this etchant slows the step."}, {"for": ["H₂O₂, as an oxidant", "HO₂⁻, as an oxidant", "peracetic acid, as an oxidant"], "about": "In our oxidations by peroxides, ωB97M-V is on average 14 kJ/mol (about 12% of the barrier) above CCSD(T) at 100 highest saddles whose O–O is over 1.7 Å, by up to 49, but on average level with it at 292 shorter ones. So a barrier with a long O–O is probably too high, and its choice between two mechanisms with unlike O–O lengths is unreliable."}, {"for": ["H₂O₂, as an oxidant", "HO₂⁻, as an oxidant", "peracetic acid, as an oxidant"], "about": "The products' complex is the lowest oxidised form that was found, which may lie further steps beyond the last saddle."}], "members": [{"member": "water", "ωB97M-V": 89.1, "PBE0-D3(BJ)": 93.7, "r²SCAN-D4": 89.1, "LC-ωPBE-D3(BJ)": 105.7, "CCSD(T)": 103.4, "ωB97M-V in C-PCM": 99.8}, {"member": "OH⁻", "ωB97M-V": 52.8, "PBE0-D3(BJ)": 55.3, "r²SCAN-D4": 50.3, "LC-ωPBE-D3(BJ)": 58.4, "CCSD(T)": 57.4, "ωB97M-V in C-PCM": 49.9}, {"member": "HF", "ωB97M-V": 73.5, "PBE0-D3(BJ)": 73.3, "r²SCAN-D4": 68.1, "LC-ωPBE-D3(BJ)": 81.6, "CCSD(T)": 86.9, "ωB97M-V in C-PCM": 86.5}, {"member": "F⁻", "ωB97M-V": 49.8, "PBE0-D3(BJ)": 54.5, "r²SCAN-D4": 48.0, "LC-ωPBE-D3(BJ)": 62.7, "CCSD(T)": 60.3, "ωB97M-V in C-PCM": 46.6}, {"member": "HF₂⁻", "PBE0-D3(BJ)": 67.6, "r²SCAN-D4": 64.6, "LC-ωPBE-D3(BJ)": 81.6, "CCSD(T)": 76.3, "ωB97M-V in C-PCM": 60.1}, {"member": "H₂O₂, as an oxidant", "ωB97M-V": 116.2, "PBE0-D3(BJ)": 99.4, "r²SCAN-D4": 66.6, "LC-ωPBE-D3(BJ)": 137.2, "CCSD(T)": 114.7, "ωB97M-V in C-PCM": 125.0}, {"member": "HO₂⁻, as an oxidant", "ωB97M-V": 39.4, "PBE0-D3(BJ)": 41.5, "r²SCAN-D4": 35.1, "LC-ωPBE-D3(BJ)": 72.4, "CCSD(T)": 42.6, "ωB97M-V in C-PCM": 31.6}, {"member": "peracetic acid, as an oxidant", "ωB97M-V": 93.6, "PBE0-D3(BJ)": 80.6, "LC-ωPBE-D3(BJ)": 110.7, "ωB97M-V in C-PCM": 105.1}]}, {"quantity": "the free energy of the whole reaction with the neutral reagent, between separate molecules with no explicit water at 25 °C, in kJ/mol", "methods_and_checks": ["Each cluster is a free molecule, whose name gives the bond that breaks after a dash, or as atoms 1 and 2 of its SMILES, and one step's rate isn't a film's etch rate. The functionals' values are def2-TZVPD single points by PySCF 2.15.1, in SMD water unless another continuum is named, on B3LYP-D4's structures, which a learned potential proposed, and with B3LYP-D4's vibrations. Any CCSD(T) is Psi4 1.11's DLPNO, with MP2's correction to the basis limit and ωB97M-V's solvation. The separate reactants are the cluster alone, and the etchant with its waters, each at 1 mol/L but for water, which is pure.", "Against eight measured equilibria, ωB97M-V's net reactions are 28 kJ/mol (109%) too favourable for the four in which HF replaces a borate's OH, and 6 (47%) off on average for the rest.", {"for": ["HF"], "about": "Against the NBS tables (Wagman et al., J. Phys. Chem. Ref. Data 11, Suppl. 2, 1982), ωB97M-V in SMD hydrates a lone HF 14 kJ/mol (43%) too weakly, and a water 4 kJ/mol (16%) too strongly, which by itself makes the side with HF too high."}], "members": [{"member": "water", "ωB97M-V": -95.0, "PBE0-D3(BJ)": -78.5, "r²SCAN-D4": -90.6, "LC-ωPBE-D3(BJ)": -89.0, "CCSD(T)": -89.4, "ωB97M-V in C-PCM": -96.9}, {"member": "HF", "ωB97M-V": -128.6, "PBE0-D3(BJ)": -109.4, "r²SCAN-D4": -124.6, "LC-ωPBE-D3(BJ)": -121.5, "CCSD(T)": -122.6, "ωB97M-V in C-PCM": -129.6}, {"member": "H₂O₂, as an oxidant", "ωB97M-V": -518.7, "PBE0-D3(BJ)": -493.6, "r²SCAN-D4": -507.1, "LC-ωPBE-D3(BJ)": -512.4, "CCSD(T)": -527.1, "ωB97M-V in C-PCM": -520.2}, {"member": "peracetic acid, as an oxidant", "ωB97M-V": -522.0, "PBE0-D3(BJ)": -494.6, "r²SCAN-D4": -501.0, "LC-ωPBE-D3(BJ)": -516.8, "CCSD(T)": -527.7, "ωB97M-V in C-PCM": -521.6}], "agreement": {"margin": 4.0, "all methods": {"on_each_member's_sign": {"agree": 4, "disagree": 0}, "on_each_pair's_order": {"agree": 5, "disagree": 1}}, "PBE0-D3(BJ) against ωB97M-V": {"on_each_member's_sign": {"agree": 4, "disagree": 0}, "on_each_pair's_order": {"agree": 5, "disagree": 0, "too_close_to_tell": 1}, "mean_difference": 22.0, "mean_absolute_difference_as_percent_of_the_mean_size": 7.0, "mean_absolute_difference_in_changes_between_members_as_percent_of_their_mean_size": 2.3}, "r²SCAN-D4 against ωB97M-V": {"on_each_member's_sign": {"agree": 4, "disagree": 0}, "on_each_pair's_order": {"agree": 5, "disagree": 0, "too_close_to_tell": 1}, "mean_difference": 10.3, "mean_absolute_difference_as_percent_of_the_mean_size": 3.2, "mean_absolute_difference_in_changes_between_members_as_percent_of_their_mean_size": 3.5}, "LC-ωPBE-D3(BJ) against ωB97M-V": {"on_each_member's_sign": {"agree": 4, "disagree": 0}, "on_each_pair's_order": {"agree": 5, "disagree": 0, "too_close_to_tell": 1}, "mean_difference": 6.15, "mean_absolute_difference_as_percent_of_the_mean_size": 1.9, "mean_absolute_difference_in_changes_between_members_as_percent_of_their_mean_size": 0.4}, "CCSD(T) against ωB97M-V": {"on_each_member's_sign": {"agree": 4, "disagree": 0}, "on_each_pair's_order": {"agree": 5, "disagree": 0, "too_close_to_tell": 1}, "mean_difference": -0.625, "mean_absolute_difference_as_percent_of_the_mean_size": 2.0, "mean_absolute_difference_in_changes_between_members_as_percent_of_their_mean_size": 3.3}, "ωB97M-V in C-PCM against ωB97M-V": {"on_each_member's_sign": {"agree": 4, "disagree": 0}, "on_each_pair's_order": {"agree": 5, "disagree": 0, "too_close_to_tell": 1}, "mean_difference": -1.0, "mean_absolute_difference_as_percent_of_the_mean_size": 0.4, "mean_absolute_difference_in_changes_between_members_as_percent_of_their_mean_size": 0.4}}}]}